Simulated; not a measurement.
{"formula": "Cu3SbS4", "space_group": "I-42m", "property": "vacancy", "of": {"defect": "S vacancy", "charge": 0}, "method": {"name": "r²SCAN supercell, relaxed in a fixed cell", "program": "dft", "known_error": "In 25 pure metals the vacancy's energy was 0.3 eV from the measured one on average and up to 1.1 eV off; no alloy or metallic compound was checked, and of magnetic compounds only two oxides, whose O vacancies were 0.3 and 0.9 eV too high."}, "notes": ["It is in a supercell of 48 atoms that repeats every 10.0 Å.", "The values leave out spin–orbit coupling.", "The remaining notes are on the crystal's structure and ground state.", "r²SCAN puts Cu's and Ag's filled d levels too high, so such a compound's gap is typically 0.6 to 1.1 eV too narrow, and can close."], "caution": "Some of these results are doubtful; see the notes after them.", "structure": {"cell": {"a": 5.373, "c": 10.735}, "sites": [["Cu", "2a", 0, 0, 0], ["Cu", "4d", 0, 0.5, 0.25], ["Sb", "2b", 0, 0, 0.5], ["S", "8i", 0.2383, 0.2383, 0.1317]], "relaxed_in": "r²SCAN", "starting_structure": "a measured one from the Crystallography Open Database"}, "values": {"formation_energy_with_its_atom_put_in_its_element_eV": 0.86, "the_same_with_no_atom_moved_eV": 1.98, "element_as": "orthorhombic S₈ (space group Fddd)", "change_of_net_moment_muB": 0.0}, "ground_state": {"method": "r²SCAN", "program": "dft", "energy_above_hull_meV_per_atom": 15, "magnetic_order": "none"}, "notes_on_the_results": {"notes": ["Relaxing moves the nearest atoms: 3 Cu by 0.58 Å outwards on average; 1 Sb by 0.36 Å inwards. The distances that shorten by 0.4 Å or more, to under 3.6 Å, are 3 Cu–Sb from 3.80 to 3.36 Å and 6 Cu–Cu from 3.80 to 3.33 Å.", "A learned potential (PET-OMat) gave DFT its first guess, and found no other low minimum by pushing the atoms around this vacancy. From the undistorted crystal, DFT reached the same energy.", "The crystal lies above a mixture that has elemental S, so S's chemical potential in it may be above the element's, which would raise the energy by as much."]}, "run_times": {"this_property": ["The learned potential PET-OMat, relaxations of a supercell with a vacancy (47 atoms, 1 defect position): 31 s on 16 vCPUs (AMD EPYC).", "r²SCAN relaxation in a fixed cell, 3 runs (3×3×3 k-mesh): from 67 s (47 atoms, 5 steps) to 1.8 min (47 atoms, 7 steps) on 16 vCPUs (AMD EPYC), summing to 4.1 min.", "r²SCAN single point, 7 runs: from 40 s (47 atoms, 3×3×3 k-mesh) to 3.7 min (47 atoms, 175 k-points) on 16 vCPUs (AMD EPYC), summing to 11 min.", "r²SCAN single point (8 atoms, 162 k-points): 22 s on 4 vCPUs (AMD EPYC).", "Together these used 4.2 vCPU-hours.", "Its runs, timed or not, include those on the perfect crystal, but not any shared ones behind its element's energy."]}}